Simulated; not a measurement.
{"formula": "SrS2", "space_group": "I4/mcm", "property": "point defect", "of": {"defect": "As on S's site"}, "method": {"name": "DD-RSH-CAM supercell at one k-point, with the atoms held where r²SCAN left them after a search in PBEsol, and corrected for its size", "program": "VASP 6.6.1, with our DFT code for the band gap and the permittivities, and pydefect 0.10.1 for the correction", "known_error": "Four deep acceptors' levels were 0.4 to 1.2 eV deeper than measured."}, "notes": ["Charges from +3 to −1 were calculated, in a supercell of 48 atoms whose images lie 11.6 Å apart. There, at one mean-value k-point, away from Γ, VASP relaxed 15 defect structures with PBEsol, and then, with r²SCAN, the best at each charge that the defect held. A relaxation stops, often at its first step in the second functional, once it is predicted to gain under 4 meV more in the first or 8 meV in the second, and that gain is counted. One that runs out of steps may have up to 50 meV left. The size correction (after Kumagai and Oba) uses a static permittivity of 9.2 to 9.5 by axis.", "VASP then ran DD-RSH-CAM on four of the defect's structures and on the perfect cell, with the atoms held. Those are the states that were stable in r²SCAN or might become so, and the hybrid hasn't tested any other charge. The valence-band top is the perfect cell's highest level, moved by r²SCAN's step from its k-point to the true top, and the gap of 3.0 eV is DD-RSH-CAM's by our DFT code. DD-RSH-CAM's share of exact exchange falls from 100% at short range to 20% at long range, which is the inverse of the crystal's electronic permittivity, and is half way between at 0.4 Å.", "Only the nearest neighbours are listed, so longer bonds may be left out.", "The remaining notes are on the crystal's structure and ground state.", "The measured crystal that matches it was made under high pressure, and may be only metastable at normal pressure.", "The gap in r²SCAN is typically 20 to 30% too narrow, by our tests."], "caution": "Some of these results are doubtful; see the notes after them.", "values": {"host_band_gap_eV": 3.0, "stable_charges": [1, 0, -1], "transition_levels": [{"charges": "+1/0", "above_valence_band_eV": 0.16, "below_conduction_band_eV": 2.84}, {"charges": "0/-1", "above_valence_band_eV": 1.19, "below_conduction_band_eV": 1.81}]}, "structure": {"cell": {"a": 6.128, "c": 7.683}, "sites": [["Sr", "4a", 0, 0, 0.25], ["S", "8h", 0.1218, 0.6218, 0]], "relaxed_in": "r²SCAN", "starting_structure": "a measured one from the Crystallography Open Database"}, "ground_state": {"method": "r²SCAN", "program": "our DFT code", "energy_above_hull_meV_per_atom": 22, "magnetic_order": "none"}, "notes_on_the_results": {"notes": ["As the Fermi level rises through the gap, the defect's charge goes from +1 to 0, then −1. (+1/0) lies 0.16 eV above the valence-band top and 2.84 eV below the conduction-band bottom. (0/−1) lies 1.19 eV above the valence-band top and 1.81 eV below the conduction-band bottom.", "Counting from the valence-band top, the study from r²SCAN's energies, in HSE06's gap of 2.4 eV, has (+1/0) at 0.03 eV; (0/−1) at 0.80 eV. That puts (+1/0) 2.32 eV and (0/−1) 1.55 eV below HSE06's conduction-band bottom.", "At a charge of −1, it has 1 S at 2.29 Å, where S had 1 S at 2.11 Å. At a charge of 0, with one unpaired electron and 56% of the atoms' spin on one As, it has 1 S at 2.25 Å, where S had 1 S at 2.11 Å. At a charge of +1, it has 1 S at 2.22 Å, where S had 1 S at 2.11 Å.", "In r²SCAN another spin lay about as low at a charge of +1. The hybrid wasn't run with that spin, so such a charge may be more stable than it seems here.", "The remaining notes are on the crystal's structure and ground state.", "Only estimates put some other structures of this formula higher, so one may still be lower. They rest partly on a stored DFT result in ABINIT's r²SCAN, shifted by a fit to the scale of our DFT code's r²SCAN, and partly on a structure that a learned potential relaxed, and DFT didn't."]}, "run_times": {"this_property": ["Our DFT code, r²SCAN DFPT permittivity and Born charges with their ground state (6 atoms, 5×5×5 k-mesh, further k-points of its own for the field's response): 20 s on 4 vCPUs (AMD EPYC).", "Our DFT code, RPA@r²SCAN dielectric matrix at one q-point with its ground state (6 atoms, 4 k-points, 1,295 empty bands, 150 eV screening cutoff): 75 s on 16 vCPUs (Intel Xeon).", "Our DFT code, DD-RSH-CAM single point (6 atoms, 75 k-points): 15 s on 16 vCPUs (Intel Xeon).", "Our DFT code, DD-RSH-CAM's screened stand-in single point with band energies (6 atoms, 75 k-points, bands at 4 k-points): 19 s on 16 vCPUs (Intel Xeon).", "Our DFT code, r²SCAN single point (6 atoms, 75 k-points): 6 s on 4 vCPUs (Intel Xeon Platinum 8259CL).", "Our DFT code, HSE06 single point with band energies (6 atoms, 75 k-points, bands at 4 k-points): 20 s on 16 vCPUs (Intel Xeon).", "Our DFT code, r²SCAN single point with band energies (6 atoms, 5×5×5 k-mesh, bands at 4 k-points): 7 s on 4 vCPUs (Intel Xeon).", "Our DFT code, r²SCAN DFPT Γ-point phonons, permittivity and Born charges with their ground state (6 atoms, 5×5×5 k-mesh, further k-points of its own for the field's response): 10 s on 16 vCPUs (AMD EPYC).", "pydefect, finite-size charge corrections, 19 runs: 1 to 3 s each on 4 vCPUs (AMD EPYC), summing to 44 s.", "Its runs, timed or not, include those on the perfect crystal, and the semilocal search for the defect's structures."]}}